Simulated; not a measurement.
{"formula": "TiFe", "space_group": "Pm-3m", "property": "surface energy and work function", "of": {"face": "(1 0 0)", "terminations": ["Ti, with Fe at 1.47 Å beneath it as cut", "Fe, with Ti at 1.47 Å beneath it as cut"]}, "method": {"name": "r²SCAN on a slab", "program": "dft", "known_error": "In our r²SCAN tests, work functions were 0.2 eV too low on average and up to 0.7 (37 faces of 16 crystals), and five elements' mean surface energies within 21% of measurement; compounds' are untested."}, "notes": ["The slab has no spin, so any moment that Fe would take up at the face is left out.", "The surface stress is rough: in our test on one face of a metal, it went from 0.8 to 1.9 N/m with the mesh and the thickness.", "The cut breaks 46.3 Ti–Fe (2.54 Å), 11.6 Fe–Fe (2.94 Å) and 11.6 Ti–Ti (2.94 Å) bonds per nm², for the two new faces together.", "The slab's two sides differ, so its energy and stress are their means, and any pair of numbers is in the order of the terminations.", "The slab is bare and stoichiometric. A learned potential (PET-OMat) chose its cut and starting positions, from which r²SCAN relaxed it, with its middle held. A reconstruction may have been missed, and no other thickness was tried."], "structure": {"cell": {"a": 2.938}, "sites": [["Ti", "1a", 0, 0, 0], ["Fe", "1b", 0.5, 0.5, 0.5]], "relaxed_in": "r²SCAN", "starting_structure": "a measured one from the Crystallography Open Database", "slab": {"atoms": 10, "thickness_A": 14.7, "surface_cell": {"a": 2.94, "b": 2.94, "gamma": 90.0}}}, "values": {"mean_surface_energy_J_per_m2": 3.45, "work_function_eV": [4.27, 3.83], "mean_tensile_surface_stress_averaged_over_directions_N_per_m": 2.2, "outer_atoms_move_out_from_slab_middle_A": [{"Ti": -0.05}, {"Fe": -0.24}]}, "ground_state": {"method": "r²SCAN", "program": "dft", "energy_above_hull_meV_per_atom": 0, "magnetic_order": "none"}, "notes_on_the_results": {"notes": ["Another cut of this face gives 3.25 J/m²."]}, "run_times": {"this_property": ["The learned potential PET-OMat, first guess at the structure, which DFT may not use (2 atoms): 14 s on 4 vCPUs (AMD EPYC).", "The learned potential PET-OMat, screening and relaxations of candidate slabs, 3 runs (at most 112 atoms): from 22 s (1 face) to 42 s (7 faces) on 16 vCPUs (AMD EPYC), summing to 87 s.", "r²SCAN relaxation in a fixed cell, 5 runs (cell with vacuum): from 10 s (10 atoms, 169 k-points, 5 steps) to 52 s (36 atoms, 54 k-points, 6 steps) on 16 vCPUs (AMD EPYC), summing to 2.1 min.", "r²SCAN single point, 4 runs (cell with vacuum): from 18 s (16 atoms, 247 k-points) to 57 s (36 atoms, 104 k-points) on 16 vCPUs (AMD EPYC), summing to 2.0 min.", "r²SCAN single point, 6 runs: from 10 s (2 atoms, 8,303 k-points) to 33 s (4 atoms, 4,056 k-points) on 4 vCPUs (AMD EPYC), summing to 2.2 min.", "Together these used 1.7 vCPU-hours.", "These runs were for 5 cuts of its faces together."]}}